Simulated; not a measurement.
{"formula": "SnTa2O6", "space_group": "C2/c", "property": "vacancy", "of": {"defect": "Sn vacancy", "charge": 0}, "method": {"name": "r²SCAN supercell, relaxed in a fixed cell", "program": "dft", "known_error": "In 25 pure metals the vacancy's energy was 0.3 eV from the measured one on average and up to 1.1 eV off, and five vacancies other than O's in compounds with a gap were 0.2 to 1.1 eV too low; no alloy or metallic compound was checked, and of magnetic compounds only two oxides, whose O vacancies were 0.3 and 0.9 eV too high."}, "notes": ["It is in a supercell of 72 atoms that repeats every 10.4 Å.", "In the compound the chemical potential of Sn is at most its element's, and wherever it is lower, the vacancy costs less by as much.", "Only the neutral defect was calculated, though in a crystal with a gap a charged one may cost less.", "The values leave out spin–orbit coupling.", "The remaining notes are on the crystal's structure and ground state.", "The gap in r²SCAN is typically 20 to 30% too narrow, by our tests."], "caution": "Some of these results are doubtful; see the notes after them.", "structure": {"cell": {"a": 17.264, "b": 4.87, "c": 5.556, "beta": 91.38}, "sites": [["Sn", "4e", 0, 0.2289, 0.25], ["Ta", "8f", 0.1699, 0.2434, 0.6635], ["O", "8f", 0.073, 0.08, 0.5945], ["O", "8f", 0.1442, 0.4594, 0.928], ["O", "8f", 0.2188, 0.062, 0.3515]], "relaxed_in": "r²SCAN", "starting_structure": "a calculated one from the Materials Project"}, "values": {"formation_energy_with_its_atom_put_in_its_element_eV": 3.53, "the_same_with_no_atom_moved_eV": 5.0, "element_as": "grey Sn (space group Fd-3m)", "change_of_net_moment_muB": 0.0}, "ground_state": {"method": "r²SCAN", "program": "dft", "energy_above_hull_meV_per_atom": 0, "magnetic_order": "none"}, "notes_on_the_results": {"notes": ["In the unrelaxed cell, electrons or holes crowd the bands, for which our own rough estimate has taken 0.43 eV off. Without such corrections, relaxing gains 1.90 eV.", "Relaxing moves the nearest atoms: 4 O by 0.04 to 0.14 Å outwards.", "The crystal's gap in r²SCAN is 2.45 eV, and the vacancy leaves 2.0 empty states in it, about 0.6 eV above the valence band.", "Many real oxides, nitrides and halides trap a hole on one or two anions beside a cation's vacancy, and a functional without exact exchange tends to spread it. So such a vacancy's empty levels may lie much deeper in the gap, and nothing here shows that it is a shallow acceptor.", "A learned potential (PET-OMat) gave DFT its first guess, and found no other low minimum by pushing the atoms around this vacancy. DFT also started from the undistorted crystal, and that gave the form that counts. Three further starting structures for DFT had a new bond between two of the vacancy's anions. Those gave no clearly lower form. Also relaxed: the same site from its first guess, 0.09 eV higher (its largest move is Sn's 0.65 Å and its shortest new contact is O–Sn at 1.98 Å); the same site from a starting structure with bonded anions, 2.19 eV higher (its largest move is O's 1.00 Å and its shortest new contact is O–O at 1.45 Å); the same site from a starting structure with bonded anions, 3.53 eV higher (its largest move is O's 1.45 Å and its shortest new contact is O–O at 1.39 Å); the same site from a starting structure with bonded anions, 3.66 eV higher.", "The remaining notes are on the crystal's structure and ground state.", "The crystal's relaxation began in space group Cc with 18 atoms in the primitive cell, and ended within 0.03 Å of the higher symmetry of space group C2/c."]}, "run_times": {"this_property": ["The learned potential PET-OMat, relaxations of a supercell with a vacancy (71 atoms, 1 defect position): 1.9 min on 16 vCPUs (AMD EPYC).", "r²SCAN relaxation in a fixed cell, 7 runs (8 k-points): from 35 s (72 atoms, 6 steps) to 98 s (71 atoms, 18 steps) on 16 vCPUs (AMD EPYC), summing to 7.3 min.", "r²SCAN single point, 14 runs (71 atoms): from 26 s (8 k-points) to 1.9 min (3×3×3 k-mesh, spin-polarised) on 16 vCPUs (AMD EPYC), summing to 11 min.", "r²SCAN single point, 2 runs (18 atoms): 12 s (32 k-points) and 23 s (108 k-points) on 4 vCPUs (AMD EPYC).", "Together these used 5.4 vCPU-hours.", "Its runs, timed or not, include those on the perfect crystal, but not any shared ones behind its element's energy."]}}